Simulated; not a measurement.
{"material": "amorphous Hf₆₄Sc₂₈Al₈ oxynitride with 22% N", "nominal_atomic_percent": {"Al": 3.03, "Hf": 24.25, "N": 13.67, "O": 48.45, "Sc": 10.61}, "how_its_cells_were_made": "The learned potential PET-MAD-S 1.6 cooled 6 melts of about 101 atoms (starting temperature 4300 to 4500 K) at 95 to 290 K/ps, with its pressure corrected to DFT's, to 45% of their starting temperature, and then to 300 K in a few ps. VASP, in r²SCAN+rVV10 without spin, then relaxed each glass's atoms and volume at 0 K. Springs kept the hot anions from pairing. So fast a quench leaves more disorder than a real glass has, and the composition may really crystallise or unmix.", "cell": "Number 6 of 6. One cell's values scatter about the glass's.", "atoms_in_the_cell": {"Al": 3, "Hf": 24, "N": 14, "O": 48, "Sc": 11}, "structure": {"method": "A learned potential's quench, last relaxed in r²SCAN+rVV10 by our DFT code.", "cubic_cell_side_angstrom": 10.802, "positions_angstrom": {"Al": [[0.84, 2.11, 6.27], [0.01, 4.88, 4.91], [3.57, 4.63, 10.76]], "Hf": [[6.93, 8.22, 1.37], [3.43, 3.93, 5.98], [7.5, 10.16, 4.14], [2.1, 1.52, 2.7], [10.62, 6.66, 7.66], [2.31, 5.69, 3.5], [9.16, 8.63, 9.67], [1.68, 9.17, 2.9], [4.67, 8.41, 4.66], [8.69, 3.36, 7.26], [2.44, 9.68, 6.84], [3.28, 1.69, 8.81], [10.4, 1.01, 9.39], [2.09, 9.79, 10.51], [6.56, 3.2, 9.93], [4.79, 0.04, 1.32], [10.12, 9.87, 6.4], [5.18, 4.75, 2.35], [1.0, 3.89, 8.62], [3.84, 7.25, 0.99], [8.78, 5.38, 10.0], [10.1, 1.68, 4.02], [6.32, 5.8, 7.21], [9.83, 7.62, 4.03]], "N": [[5.61, 9.7, 3.09], [7.21, 4.7, 8.73], [2.0, 8.07, 0.98], [5.12, 8.84, 0.42], [3.18, 5.27, 1.65], [10.14, 3.24, 5.48], [0.26, 6.04, 3.23], [1.81, 4.89, 5.27], [4.46, 5.15, 7.18], [2.23, 2.78, 7.31], [2.61, 10.54, 1.62], [9.93, 4.83, 8.28], [6.29, 1.31, 0.58], [8.12, 9.56, 0.34]], "O": [[4.76, 2.25, 5.67], [8.57, 7.6, 7.97], [10.46, 7.16, 9.81], [4.14, 1.59, 2.73], [8.11, 8.4, 3.06], [6.72, 3.74, 3.0], [5.99, 10.13, 5.74], [4.29, 4.62, 4.14], [7.34, 2.08, 6.43], [3.45, 8.02, 6.3], [5.67, 6.65, 2.1], [8.61, 0.4, 2.82], [9.35, 10.26, 8.31], [3.9, 0.18, 10.19], [0.94, 0.26, 6.4], [5.18, 4.04, 0.4], [5.23, 2.22, 8.67], [1.58, 0.5, 9.12], [10.58, 8.47, 2.2], [1.46, 1.94, 4.54], [3.8, 6.25, 10.05], [6.56, 10.24, 8.45], [0.32, 2.72, 10.09], [0.01, 9.86, 10.49], [9.28, 2.89, 2.75], [3.17, 10.03, 4.71], [1.62, 5.84, 8.18], [5.62, 7.64, 8.17], [2.77, 3.46, 9.8], [10.47, 2.19, 7.72], [6.13, 7.4, 5.6], [0.37, 8.91, 4.67], [8.55, 8.83, 5.53], [2.95, 8.77, 8.85], [9.36, 1.19, 0.36], [7.96, 7.02, 0.06], [10.05, 6.35, 5.7], [3.19, 7.59, 3.41], [1.21, 2.96, 1.89], [9.16, 0.45, 5.29], [8.13, 3.79, 0.35], [0.44, 0.23, 2.88], [0.66, 8.57, 7.33], [10.45, 5.08, 0.39], [8.12, 2.03, 8.96], [6.64, 1.32, 3.95], [3.9, 0.15, 7.46], [7.43, 4.64, 5.99]], "Sc": [[3.44, 6.75, 8.04], [7.51, 2.08, 2.13], [4.91, 9.31, 9.2], [4.73, 0.65, 4.39], [5.92, 1.0, 7.21], [9.73, 10.28, 1.48], [7.53, 0.42, 10.1], [0.36, 6.79, 1.09], [6.49, 3.17, 4.94], [7.0, 8.69, 6.99], [10.23, 3.22, 1.0]]}}, "density": {"method": "The volume that VASP's r²SCAN+rVV10 gave after the learned potential's quench.", "known_error": "It was 4% from the measured density (root mean square) in 45 oxide glasses and dense films.", "g_per_cm3": 7.67}, "thermal_conductivity": {"method": "Calculated by the harmonic theory of Allen and Feldman, in r²SCAN+rVV10 without spin, by our plane-wave PAW DFT code. That relaxed the cell's atoms again at its volume, to 0.003 eV/Å, and found its force constants by perturbation theory, at 500 eV and Γ. They were interpolated to 4×4×4 wavevectors, with the long-ranged forces of the Born charges. A mode's diffusivity sums its couplings to the others by the heat flux, and we gave that sum's delta function a Gaussian's standard deviation of 1.2 meV, which is four spacings of the lower half of the modes. The modes have Bose–Einstein statistics, and the structure is frozen at every temperature. Anharmonicity, the long free paths of sound waves, any electrons' heat and a film's interfaces are left out.", "known_error": "It usually reads low, and it failed its check on films. For about 55 bulk oxide glasses at room temperature, it gave a median 0.8 of the measured value, and 0.65 to 1.1 for eight in ten. About a quarter of those were measured as diffusivities, which we multiplied by our own heat capacities. For 19 oxide and nitride films the median was 0.8 too, but that range was 0.5 to 1.6, and it predicted the changes between one laboratory's films no better than assuming none. In–Zn and In–Ga–Zn oxides read 0.45 to 0.75, and no oxide of Hf or Zr could be checked. Other temperatures are nearly unchecked, and the cold values can be much lower still, as Si₃N₄'s was at 100 K.", "at_300_k_w_per_m_k": 0.799, "along_x_y_and_z_at_300_k_w_per_m_k": [0.792, 0.764, 0.841], "by_temperature_w_per_m_k": {"100 K": 0.379, "150 K": 0.533, "200 K": 0.651, "250 K": 0.737, "300 K": 0.799, "400 K": 0.877, "500 K": 0.921, "600 K": 0.947}}, "dielectric_response": {"method": "Perturbation theory in r²SCAN+rVV10 by our DFT code, on a shifted 2×2×2 mesh, with the ions' part from the harmonic modes at Γ. One soft mode can dominate that part in a cell.", "known_error": "These weren't themselves checked against measurements. In 356 oxide cells both constants were a median 2% above those of a method in VASP, whose static constant erred by about 25% against measured oxides. That one was 1.6 to 1.8 times too high for five of nine films with much La or Zr, and only 0.4 to 0.6 of the four highest measured constants, those of Nb₂O₅, SrTa₂O₆, LaLuO₃ and a bismuth borate.", "electronic_dielectric_constant": 4.84, "static_dielectric_constant": 20.5, "mean_born_charges_e": {"Al": 2.87, "Hf": 4.8, "N": -3.14, "O": -2.54, "Sc": 3.81}}, "notes_on_the_results": {"remarks": ["1 of the 6 melts showed Bragg peaks at first, and ended amorphous only when cooled again, faster."]}, "run_times": ["r²SCAN+rVV10 relaxation, perturbation theory with a field and Allen–Feldman sums in our DFT code (100 atoms): 843 s on 16 vCPUs (AMD EPYC)."]}